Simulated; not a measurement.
{"formula": "V2GeC", "space_group": "P6_3/mmc", "property": "relaxed structure and ground state", "method": {"name": "r²SCAN", "program": "dft", "in_general": "The crystal is relaxed with density functional theory in a plane-wave PAW code, using r²SCAN, a meta-GGA functional, with spin. DFT starts from a learned potential's guess (PET-MAD or PET-OMat) where that lies near the starting structure, and from the starting structure too where the guess goes far. A few collinear magnetic orders are tried wherever a moment survives, and the relaxation keeps the starting symmetry unless such an order lowers it. All this is at 0 K, for perfectly ordered crystals, without zero-point energy, spin–orbit coupling, a Hubbard U or long-range dispersion forces."}, "values": {"volume_Å3_per_atom": 11.73, "density_g_per_cm3": 6.6, "formation_energy_eV_per_atom": -0.536, "cohesive_energy_eV_per_atom": 5.75, "band_gap_eV": 0.0, "magnetic_order": "none"}, "structure": {"cell": {"a": 3.001, "c": 12.031}, "sites": [["V", "4f", "1/3", "2/3", 0.5888], ["Ge", "2c", "1/3", "2/3", 0.25], ["C", "2a", 0, 0, 0]], "relaxed_in": "r²SCAN", "starting_structure": "a calculated one from the Materials Project", "before_relaxation": {"space_group": "P6_3/mmc", "cell": {"a": 3.005, "c": 12.024}, "sites": [["V", "4f", "1/3", "2/3", 0.5892], ["Ge", "2c", "1/3", "2/3", 0.25], ["C", "2a", 0, 0, 0]]}}, "notes_on_the_results": {"notes": ["Relaxed V₂GeC: space group P6_3/mmc, 8 atoms in the primitive cell, 11.73 Å³ per atom, 6.60 g/cm³", "Neighbours: V has 3 C at 2.04 Å, 3 Ge at 2.60 Å and 9 V (3 at 2.75 and 6 at 3.00 Å). Ge has 6 V at 2.60 Å and 6 Ge at 3.00 Å [distorted anticuboctahedron]. C has 6 V at 2.04 Å [CV₆ octahedron, angles 85 to 95°].", "Formation energy: −0.536 eV per atom, from bcc V (space group Im-3m), Ge (space group Fd-3m) and graphite (space group P6_3/mmc).", "Magnetism: no moments. No lower state came from starting with parallel or opposed spins.", "Band gap (r²SCAN): none, so it is a metal. The density of states at the Fermi level, averaged over about 0.1 eV, is 0.62 per eV per atom."]}, "run_times": {"this_calculation": ["r²SCAN single point, 9 runs (8 atoms): from 6 s (432 k-points, light settings) to 15 s (432 k-points, spin-polarised, light settings) on 4 vCPUs, summing to 79 s.", "r²SCAN single point, 2 runs (16 atoms, 216 k-points, spin-polarised, light settings): 4 to 5 s each on 16 vCPUs (AMD EPYC).", "r²SCAN relaxation (8 atoms, 441 k-points, 5 steps): 8 s on 4 vCPUs (Intel Xeon 6975P-C).", "r²SCAN single point with band energies (8 atoms, 676 k-points, bands at 216 k-points): 9 s on 4 vCPUs (AMD EPYC 9R45).", "Together these used 8.8 vCPU-minutes."]}}